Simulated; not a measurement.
{"formula": "C16H16N2O2S2", "space_group": "C2/c", "property": "electric field gradients and quadrupole couplings", "method": {"name": "r²SCAN+rVV10", "program": "dft", "known_error": "In our tests on 74 crystals, 83 quadrupole couplings of various elements lay typically 10% from the measured ones, and within 25% four times in five, though small ones can be far off."}, "notes": ["The gradients are for atoms at rest. Vzz is the tensor's principal value of largest size. A coupling is the size of eQVzz/h, for the isotope's tabulated quadrupole moment Q (Stone, IAEA, INDC(NDS)-0833, 2021). A site's number counts its element's sites in the structure's order.", "Our tests had no ²H, and no ¹⁴N in a molecule. Where water or a CH₃, NH₃ or NH₄ group turns, a measured coupling is an average, and can be far smaller.", "The remaining notes are on the crystal's structure and ground state.", "In a crystal of molecules, the gap in r²SCAN+rVV10 was typically 35 to 45% narrower than by G₀W₀ in our tests."], "caution": "Some of these results are doubtful; see the notes after them.", "values": {"sites": {"C1": {"Vzz_1e21_V_per_m2": 2.39, "asymmetry": 0.63}, "C2": {"Vzz_1e21_V_per_m2": 3.61, "asymmetry": 0.09}, "C3": {"Vzz_1e21_V_per_m2": 3.25, "asymmetry": 0.04}, "C4": {"Vzz_1e21_V_per_m2": 3.02, "asymmetry": 0.11}, "C5": {"Vzz_1e21_V_per_m2": 3.14, "asymmetry": 0.01}, "C6": {"Vzz_1e21_V_per_m2": -2.89, "asymmetry": 0.24}, "C7": {"Vzz_1e21_V_per_m2": 3.18, "asymmetry": 0.16}, "C8": {"Vzz_1e21_V_per_m2": 3.02, "asymmetry": 0.15}, "H1": {"Vzz_1e21_V_per_m2": 2.8, "asymmetry": 0.07, "isotope": "2H", "quadrupole_coupling_size_MHz": 0.193, "highest_NQR_line_MHz": 0.148}, "H2": {"Vzz_1e21_V_per_m2": 2.88, "asymmetry": 0.04, "isotope": "2H", "quadrupole_coupling_size_MHz": 0.199, "highest_NQR_line_MHz": 0.151}, "H3": {"Vzz_1e21_V_per_m2": 2.84, "asymmetry": 0.06, "isotope": "2H", "quadrupole_coupling_size_MHz": 0.196, "highest_NQR_line_MHz": 0.15}, "H4": {"Vzz_1e21_V_per_m2": 2.76, "asymmetry": 0.07, "isotope": "2H", "quadrupole_coupling_size_MHz": 0.191, "highest_NQR_line_MHz": 0.147}, "H5": {"Vzz_1e21_V_per_m2": 2.72, "asymmetry": 0.07, "isotope": "2H", "quadrupole_coupling_size_MHz": 0.188, "highest_NQR_line_MHz": 0.144}, "H6": {"Vzz_1e21_V_per_m2": 2.77, "asymmetry": 0.07, "isotope": "2H", "quadrupole_coupling_size_MHz": 0.192, "highest_NQR_line_MHz": 0.147}, "H7": {"Vzz_1e21_V_per_m2": 2.84, "asymmetry": 0.04, "isotope": "2H", "quadrupole_coupling_size_MHz": 0.196, "highest_NQR_line_MHz": 0.149}, "H8": {"Vzz_1e21_V_per_m2": 2.84, "asymmetry": 0.06, "isotope": "2H", "quadrupole_coupling_size_MHz": 0.196, "highest_NQR_line_MHz": 0.15}, "O": {"Vzz_1e21_V_per_m2": -11.7, "asymmetry": 0.47, "isotope": "17O", "quadrupole_coupling_size_MHz": 7.25, "highest_NQR_line_MHz": 2.09}, "N": {"Vzz_1e21_V_per_m2": -9.79, "asymmetry": 0.02, "Vzz_axis": "at 86° to its shortest bond (to C)", "isotope": "14N", "quadrupole_coupling_size_MHz": 4.84, "highest_NQR_line_MHz": 3.65}, "S": {"Vzz_1e21_V_per_m2": -24.3, "asymmetry": 0.82, "isotope": "33S", "quadrupole_coupling_size_MHz": 40.8, "highest_NQR_line_MHz": 22.5}}}, "structure": {"cell": {"a": 15.306, "b": 9.426, "c": 11.113, "beta": 107.65}, "sites": [["C", "8f", 0.0413, 0.1321, 0.1165], ["C", "8f", 0.1095, 0.2653, 0.9816], ["C", "8f", 0.1314, 0.4493, 0.2849], ["C", "8f", 0.1556, 0.4419, 0.7167], ["C", "8f", 0.1917, 0.4066, 0.4002], ["C", "8f", 0.1988, 0.0788, 0.1222], ["C", "8f", 0.2229, 0.0293, 0.5531], ["C", "8f", 0.2405, 0.3762, 0.7634], ["H", "8f", 0.0386, 0.2844, 0.9268], ["H", "8f", 0.066, 0.3961, 0.2482], ["H", "8f", 0.1087, 0.407, 0.6273], ["H", "8f", 0.1486, 0.2333, 0.9189], ["H", "8f", 0.1395, 0.3623, 0.031], ["H", "8f", 0.1745, 0.0622, 0.4644], ["H", "8f", 0.1714, 0.3223, 0.4524], ["H", "8f", 0.2399, 0.21, 0.2875], ["O", "8f", 0.0287, 0.202, 0.4128], ["N", "8f", 0.1129, 0.1506, 0.0714], ["S", "8f", 0.0602, 0.0155, 0.7299]], "relaxed_in": "r²SCAN+rVV10", "starting_structure": "a measured one from the Crystallography Open Database"}, "ground_state": {"method": "r²SCAN+rVV10", "program": "dft", "energy_above_hull_meV_per_atom": 189, "magnetic_order": "none"}, "notes_on_the_results": {"notes": ["Among the atoms of N, Vzz lies along 2 different directions.", "By Löwdin's projections, N's p orbital along the axis of Vzz holds 1.60 electrons, and the two across it 1.17 each on average. These counts move charge from anions to cations, so they compare only between sites with like neighbours, and to about 0.03 electron. In our tests such counts followed large changes of a gradient, but not always those of about 10%.", "Where the asymmetry is near 1, Vzz's sign and axis say little.", "The remaining notes are on the crystal's structure and ground state.", "Its volume ends 8% smaller than in the measured structure from which it began. The calculation leaves out thermal and zero-point expansion."]}, "run_times": {"this_property": ["r²SCAN+rVV10 single point with electric field gradients (76 atoms, 72 k-points): 19 s on 16 vCPUs (AMD EPYC).", "r²SCAN+rVV10 single point (76 atoms, 72 k-points): 29 s on 16 vCPUs (AMD EPYC).", "Together these used 13 vCPU-minutes."]}}